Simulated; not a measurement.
{"formula": "MnCrN2", "space_group": "P6_3/mmc", "property": "magnetic ground state among collinear orders", "method": {"name": "r²SCAN", "program": "dft", "known_error": "On metals of V to Ni other than oxides and halides in our tests, it told rightly whether a magnet has a net moment or is an antiferromagnet in 82 of 96, made strong magnets' net moments 14% too large on average, and gave moments to 13 of 22 that have no magnetic order. Its competing phases and elements may have used any of our builds. Put on one zero, their energies agreed within 0.13 meV per atom in nine of ten, but about one magnetic run in fifty ended in another state."}, "notes": ["The moments are spins alone, and a site's is that within a sphere whose radius is about 0.4 of its atom's shortest bond.", "Plain r²SCAN's moments in the antiferromagnetic metals that we tested were about right where the measured ones are large, but 1 to 2 μB too high where those are about 2 μB or less. Plain r²SCAN also gives moments, small or large, to many metals that have no magnetic order."], "caution": "Some of these results are doubtful; see the notes after them.", "values": {"magnetic_order": "antiferromagnetic", "kind_of_order_is_decided_in_this_method": true, "net_moment_μB_per_formula_unit": 0.0, "site_moments_μB": {"Mn": [3.43, -3.43], "Cr": [1.46, -1.46], "N": [0.04, -0.04]}, "list_of_orders": [{"order": "the ground state's order (spins opposed in all of the Cr–Mn pairs at 2.59 Å, 2/3 of the Mn–Mn pairs at 2.81 Å and 1/3 of the Cr–Mn pairs at 3.83 Å)", "energy_meV_per_magnetic_atom": -173}, {"order": "spins opposed in half of the Cr–Mn pairs at 2.59 Å, 2/3 of the Mn–Mn pairs at 2.81 Å and half of the Cr–Mn pairs at 3.83 Å", "energy_meV_per_magnetic_atom": -121}, {"order": "spins opposed in none of the Cr–Mn pairs at 2.59 Å, 2/3 of the Mn–Mn pairs at 2.81 Å and 2/3 of the Cr–Mn pairs at 3.83 Å", "energy_meV_per_magnetic_atom": -54}, {"order": "parallel spins (0.8 μB on Cr)", "energy_meV_per_magnetic_atom": 0}]}, "structure": {"cell": {"a": 2.815, "c": 10.374}, "sites": [["Mn", "2a", 0, 0, 0], ["Cr", "2b", 0, 0, 0.25], ["N", "4f", "1/3", "2/3", 0.1315]], "relaxed_in": "r²SCAN", "starting_structure": "a guess, made by putting other elements into another crystal's structure, and relaxing or resizing it with learned potentials"}, "ground_state": {"method": "r²SCAN", "program": "dft", "energy_above_hull_meV_per_atom": 230}, "notes_on_the_results": {"notes": ["By their coarse meshes of k-points, the list's energies can be several meV off.", "Another structure of this formula, one from the Materials Project in space group Pna2_1, lies 56 meV per atom below the crystal.", "Spins are opposed in all of the Cr–Mn pairs at 2.59 Å and in 2/3 of the Cr–Cr pairs at 2.81 Å.", "This is the lowest state found from 22 collinear starts. The list's distances and energies, per Mn or Cr atom, are from rougher runs with fewer k-points, on one structure close to the final one. With the two compared states relaxed and with the full k-points, this state lies 98 meV per Mn or Cr atom below parallel spins. The list leaves out further states, from −13.0 up.", "By our own fit to the orders' energies, the couplings compete. So a non-collinear order, which this search leaves out, may be lower on the undistorted crystal, although this order's distortion can make up for that.", "In its magnetic order, a distortion strains the crystal by up to 1.8% and shifts atoms by up to 0.03 Å, which is averaged out in the structure that is given. Before that averaging, Mn has 6 N (2 at 2.08 and 4 at 2.14 Å); Cr has 6 N (2 at 2.01 and 4 at 2.05 Å)."]}}